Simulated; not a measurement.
{"formula": "Zr4AuC2S", "space_group": "P-6m2", "property": "orbital make-up of the electronic states", "method": {"name": "r²SCAN, with Löwdin's projections of the states", "program": "our DFT code", "known_error": "In our tests on 61 crystals, our DFT code and VASP agreed within 0.05 eV on a centre and 1 point on a share nine times in ten, but another choice of orbitals often changes a share by 10 to 60% of itself, and typically moves a centre by 0.1 eV, or by 0.3 for an early metal's d and 0.7 for a metal's p."}, "notes": ["Our DFT code projects the states on free atoms' orbitals, made orthogonal by Löwdin's method, and our own script averages over energy, so counts and shares are approximate.", "A shell's centre is the mean energy of the middle 80% of its filled states, over all its element's atoms, and its marks are the means around their 10% and 90% points. Its count includes its share of the bonds, so a formally empty shell has one too.", "Energies are from the Fermi level, and states are counted down to −12 eV, or −17 for Zr 4d, C 2p and S 3p. A shell may have gaps between its marks, so its centre is a mean and needn't be a level. Weight in a distant band can pull a mark far out, and the centre too.", "Densities of states are of both spins, and are converged to about 5%, except beside narrow peaks and in dips. Those at the Fermi level are averaged over about 0.1 eV, so beside a steep edge they take in its tail.", "The rest of the states lies in shells that aren't named, such as most elements' outer s, or in no orbital, as between the atoms. Most metals' empty p shells aren't projected on, so their neighbours' counts and shares take in part of that weight.", "These states are calculated without spin–orbit coupling, which would split Au 5d."], "caution": "The crystal's structure or ground state is in some doubt; see the notes after the results.", "values": {"filled_shells": {"Zr 4d": {"electrons_per_atom": 2.9, "centre_eV": -3.12, "lower_mark_eV": null, "upper_mark_eV": -0.5}, "Au 5d": {"electrons_per_atom": 9.6, "centre_eV": -4.8, "lower_mark_eV": -5.5, "upper_mark_eV": -3.5}, "C 2p": {"electrons_per_atom": 3.3, "centre_eV": -3.37, "lower_mark_eV": -4.6, "upper_mark_eV": -2.6}, "S 3p": {"electrons_per_atom": 4.6, "centre_eV": -5.16, "lower_mark_eV": -6.6, "upper_mark_eV": -3.2}}, "states_at_the_fermi_level_per_eV_per_atom": 0.46, "mean_states_per_eV_per_atom_in_ranges_from_the_fermi_level": {"−1.5 to 0 eV": 0.38, "−0.3 to 0 eV": 0.43, "0 to 0.3 eV": 0.47, "0 to 1.5 eV": 0.39}, "shares_at_the_fermi_level_percent": {"Zr 4d": 71, "C 2p": 6, "Au 5d": 2, "S 3p": 1, "the rest": 20}, "states_at_the_fermi_level_per_eV_per_atom_of_its_element": {"Zr 4d": 0.66, "Au 5d": 0.088, "C 2p": 0.1, "S 3p": 0.04}}, "structure": {"cell": {"a": 3.388, "c": 13.114}, "sites": [["Zr", "2g", 0, 0, 0.3609], ["Zr", "2h", "1/3", "2/3", 0.1697], ["Au", "1a", 0, 0, 0], ["C", "2i", "2/3", "1/3", 0.2652], ["S", "1d", "1/3", "2/3", 0.5]], "relaxed_in": "r²SCAN", "starting_structure": "a calculated one from the Open Quantum Materials Database"}, "ground_state": {"method": "r²SCAN", "program": "our DFT code", "energy_above_hull_meV_per_atom": 40, "magnetic_order": "ferromagnetic", "kind_of_order_is_decided_in_this_method": false}, "notes_on_the_results": {"notes": ["Part of Zr 4d lies far down, among the s bands, which pull its lower mark down to −8.2 eV, so that isn't given as a value.", "Within 1.5 eV of the Fermi level the density of states, per eV and atom and averaged over about 0.1 eV, is highest (0.51) at +0.10 eV. Within 1.5 eV of the Fermi level it is lowest (0.25) at the lower end of that range.", "The remaining notes are on the crystal's structure and ground state.", "The magnetic order is undecided, since the lowest states are too close to rank with confidence. DFT often gives a metal weak moments that the real one lacks, so this one's may not be real.", "Spin–orbit coupling takes the ground state's density of states at the Fermi level from 0.46 to 0.58 per eV per atom."]}, "run_times": {"this_property": ["Our DFT code, r²SCAN single point with density of states, 2 runs (8 atoms, 2,420-point k-mesh for the density of states, spin-polarised): 28 s (432 k-points) and 62 s (1,296 k-points) on 16 vCPUs (AMD EPYC)."]}}